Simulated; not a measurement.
{"formula": "CsSO3F", "space_group": "P2_1/c", "property": "surface energy and band edges", "of": {"face": "(0 1 0)", "termination": "OF, with Cs at 0.81 Å beneath it as cut"}, "method": {"name": "r²SCAN on a slab, with HSE06 for the band edges that are marked so", "program": "dft", "known_error": "In our tests on ten faces, ionisation energies were on average 0.4 eV off in HSE06 and 0.8 in r²SCAN, and up to 1.1 and 1.7 too low (MgO), and seven faces' affinities 0.3 and 0.4 eV off on average, and up to 0.9 and 1.2; the surface energy is untested."}, "notes": ["The band edges are the crystal's own, and leave out the face's states in the gap.", "The cut breaks 14.1 Cs–O (3.18 to 3.35 Å) and 7.0 Cs–F (3.35 to 3.39 Å) bonds per nm², for the two new faces together.", "The slab is bare and stoichiometric. A learned potential (PET-OMat) chose its cut and starting positions, from which r²SCAN relaxed it, with its middle held. A reconstruction may have been missed.", "The remaining notes are on the crystal's structure and ground state.", "The gap in r²SCAN is typically 20 to 30% too narrow, by our tests."], "caution": "Some of these results are doubtful; see the notes after them.", "values": {"surface_energy_J_per_m2": 0.15, "ionisation_energy_eV": 7.38, "electron_affinity_eV": 1.1, "ionisation_energy_hse06_eV": 8.28, "electron_affinity_hse06_eV": 0.86, "gap_at_face_eV": 6.02, "filled_surface_states_above_valence_top_eV": 0.26, "tensile_surface_stress_averaged_over_directions_N_per_m": 0.3, "outer_atoms_move_out_from_slab_middle_A": {"F": 0.13, "O": -0.1}}, "structure": {"cell": {"a": 7.935, "b": 7.89, "c": 8.14, "beta": 118.2}, "sites": [["Cs", "4e", 0.2358, 0.1096, 0.2419], ["S", "4e", 0.2383, 0.5915, 0.2326], ["O", "4e", 0.0967, 0.7127, 0.1144], ["O", "4e", 0.1855, 0.0094, 0.8492], ["O", "4e", 0.336, 0.4997, 0.149], ["F", "4e", 0.4064, 0.7123, 0.3817]], "relaxed_in": "r²SCAN", "starting_structure": "a calculated one from the Materials Project", "slab": {"atoms": 72, "thickness_A": 23.7, "surface_cell": {"a": 7.94, "b": 8.14, "gamma": 118.2}}}, "ground_state": {"method": "r²SCAN", "program": "dft", "energy_above_hull_meV_per_atom": 0, "magnetic_order": "none"}, "notes_on_the_results": {"notes": ["The gap is wider than any in our tests, so the band edges may be off by more than in those.", "Another cut of this face gives 0.19 J/m².", "The remaining notes are on the crystal's structure and ground state.", "The crystal's relaxation moved far from the starting structure."]}, "run_times": {"this_property": ["The learned potential PET-OMat, first guess at the structure, which DFT may not use (24 atoms): 10 s on 4 vCPUs (Intel Xeon).", "The learned potential PET-OMat, screening and relaxations of candidate slabs, 3 runs (at most 128 atoms): from 2.0 min (1 face) to 14 min (13 faces) on 16 vCPUs, summing to 20 min.", "r²SCAN relaxation in a fixed cell, 10 runs (cell with vacuum): from 34 s (48 atoms, 6 k-points, 10 steps) to 2.3 min (72 atoms, 9 k-points, 6 steps) on 16 vCPUs (Intel Xeon), summing to 11 min.", "r²SCAN single point, 12 runs (cell with vacuum): from 12 s (48 atoms, 9 k-points) to 44 s (72 atoms, 9 k-points) on 16 vCPUs, summing to 5.0 min.", "r²SCAN single point, 6 runs: from 21 s (24 atoms, 36 k-points) to 83 s (48 atoms, 4 k-points, cell with vacuum) on 4 vCPUs (Intel Xeon), summing to 5.0 min.", "r²SCAN single point with band energies, 5 runs (72 atoms, 9 k-points, cell with vacuum): from 46 s (bands at 16 k-points) to 4.2 min (bands at 20 k-points) on 16 vCPUs, summing to 9.8 min.", "r²SCAN single point with band energies (24 atoms, 20 k-points, bands at 1 k-point): 23 s on 4 vCPUs (Intel Xeon).", "HSE06 single point with band energies (24 atoms, 20 k-points, bands at 1 k-point): 24 s on 16 vCPUs (Intel Xeon).", "HSE06 single point, 5 runs (48 atoms, 4 k-points, cell with vacuum): 42 s to 2.7 min each on 16 vCPUs, summing to 9.1 min.", "Together these used 15 vCPU-hours.", "These runs were for 5 cuts of its faces together."]}}